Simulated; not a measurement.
{"formula": "CsSnI3", "space_group": "Pnma", "property": "relaxed structure and ground state", "method": {"name": "r²SCAN", "program": "dft", "spin_orbit_shift_from": {"band gap": "r²SCAN+SOC", "formation energy": "r²SCAN+SOC"}, "in_general": "The crystal is relaxed with density functional theory in a plane-wave PAW code, using r²SCAN, a meta-GGA functional, with spin. DFT starts from a learned potential's guess (PET-MAD or PET-OMat) where that lies near the starting structure, and from the starting structure too where the guess goes far. A few collinear magnetic orders are tried wherever a moment survives, and the relaxation keeps the starting symmetry unless such an order lowers it. All this is at 0 K, for perfectly ordered crystals, without zero-point energy, spin–orbit coupling, a Hubbard U or long-range dispersion forces.", "caveats": ["Two forms have this group. This is the black perovskite, and the yellow form is calculated apart."]}, "caution": "Some of these results are doubtful; see the notes after them.", "structure": {"cell": {"a": 8.866, "b": 12.431, "c": 8.581}, "sites": [["Cs", "4c", 0.06, 0.25, 0.5193], ["Sn", "4a", 0, 0, 0], ["I", "4c", -0.0015, 0.25, 0.0585], ["I", "8d", 0.2056, 0.5299, 0.2969]], "relaxed_in": "r²SCAN", "starting_structure": "a calculated one from the Materials Project", "before_relaxation": {"space_group": "Pnma", "cell": {"a": 8.678, "b": 12.624, "c": 8.73}, "sites": [["Cs", "4c", 0.005, 0.25, 0.4906], ["Sn", "4a", 0, 0, 0], ["I", "4c", 0.0004, 0.25, 0.0198], ["I", "8d", 0.2024, 0.5083, 0.2972]]}}, "values": {"volume_Å3_per_atom": 47.28, "density_g_per_cm3": 4.44, "formation_energy_eV_per_atom": -1.063, "cohesive_energy_eV_per_atom": 2.61, "band_gap_eV": 0.88, "least_direct_gap_eV": 0.88, "formation_energy_with_spin_orbit_eV_per_atom": -1.047, "band_gap_with_spin_orbit_eV": 0.54, "magnetic_order": "none"}, "notes_on_the_results": {"notes": ["Relaxed CsSnI₃: space group Pnma, 20 atoms in the primitive cell, 47.28 Å³ per atom, 4.44 g/cm³", "Neighbours: Cs has 9 I at 3.94 to 4.66 Å [1 more I at 5.02 Å]. Sn has 6 I (4 at 3.15 and 2 at 3.16 Å) [SnI₆ octahedron]. I1 has 2 Sn at 3.15 Å (162° apart) and 3 Cs (1 at 3.94, 1 at 3.99 and 1 at 4.66 Å). I2 has 2 Sn at 3.15 and 3.16 Å (155° apart) and 3 Cs (1 at 3.94, 1 at 4.17 and 1 at 4.18 Å).", "DFT ends in this structure both from the starting structure and from a learned potential's guess.", "Formation energy: −1.063 eV per atom, from bcc Cs (space group Im-3m), grey Sn (space group Fd-3m) and solid I₂ (space group Cmce).", "Magnetism: no moments survive from a start with parallel spins.", "Band gap (r²SCAN): 0.88 eV, direct, at Γ.", "Band gap in r²SCAN, with spin–orbit coupling: 0.54 eV, against 0.88 eV without it. The edges weren't searched for, so the gap with it may be narrower. With it the gap is direct, or nearly so.", "In r²SCAN the coupling raises the formation energy by 0.016 eV per atom, to −1.047."], "on_the_method": {"caveats": ["The edges weren't searched for, so the gap with spin–orbit coupling may be narrower. With it the gap is direct, or nearly so."]}}, "run_times": {"this_calculation": ["r²SCAN single point, 3 runs (20 atoms, 18 k-points): from 17 s to 40 s (spin-polarised) on 4 vCPUs (AMD EPYC), summing to 97 s.", "r²SCAN relaxation, 4 runs (20 atoms): from 8 s (18 k-points, 2 steps) to 60 s (24 k-points, 8 steps) on 16 vCPUs, summing to 1.8 min.", "r²SCAN single point with band energies (20 atoms, 24 k-points, bands at 52 k-points): 37 s on 16 vCPUs (Intel Xeon).", "r²SCAN single point with band energies (20 atoms, 24 k-points, bands at 4 k-points): 22 s on 4 vCPUs (AMD EPYC).", "r²SCAN+SOC single point with band energies (20 atoms, 18 k-points, bands at 11 k-points): 41 s on 16 vCPUs (AMD EPYC).", "Together these used 58 vCPU-minutes."]}}